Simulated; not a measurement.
{"formula": "Ti5PdZn6", "space_group": "Immm", "property": "magnetic ground state among collinear orders", "method": {"name": "r²SCAN", "program": "dft", "known_error": "On metals with no moment on V to Ni or in an f shell in our tests, it told rightly whether a magnet has a net moment or is an antiferromagnet in 4 of 7, gave moments to 7 of 18 that have no magnetic order, and made weak magnets' moments several times too large. Its competing phases and elements may have used any of our builds. Put on one zero, their energies agreed within 0.13 meV per atom in nine of ten, but about one magnetic run in fifty ended in another state."}, "notes": ["The moments are spins alone, and a site's is that within a sphere whose radius is about 0.4 of its atom's shortest bond.", "A label such as Ti1 counts that element's sites, in the structure's order.", "The polarisation is averaged over about 0.1 eV.", "r²SCAN can give a metal moments that are too large, or that the real one lacks, and can choose the wrong order."], "caution": "Some of these results are doubtful; see the notes after them.", "structure": {"cell": {"a": 3.974, "b": 7.592, "c": 12.019}, "sites": [["Ti", "2a", 0, 0, 0], ["Ti", "4i", 0, 0, 0.3233], ["Ti", "4j", 0.5, 0, 0.1618], ["Pd", "2d", 0.5, 0, 0.5], ["Zn", "4h", 0, 0.2388, 0.5], ["Zn", "8l", 0, 0.2558, 0.1638]], "relaxed_in": "r²SCAN", "starting_structure": "a calculated one from the Alexandria database"}, "values": {"magnetic_order": "ferrimagnetic", "kind_of_order_is_decided_in_this_method": false, "net_moment_μB_per_formula_unit": 0.91, "magnetisation_T": 0.059, "site_moments_μB": {"Ti1": 0.71, "Ti2": [0.59, -0.68], "Ti3": [0.84, -0.7]}, "spin_polarisation_at_fermi_level_percent": 6, "list_of_orders": [{"order": "spins opposed in none of the Ti2–Ti3 pairs at 2.77 Å, none of the Ti1–Ti3 pairs at 2.79 Å and all of the Ti2–Ti3 pairs at 3.80 Å", "energy_meV_per_magnetic_atom": 0.0}, {"order": "parallel spins", "energy_meV_per_magnetic_atom": 0}, {"order": "spins opposed in none of the Ti2–Ti3 pairs at 2.77 Å, none of the Ti1–Ti3 pairs at 2.79 Å and half of the Ti2–Ti3 pairs at 3.80 Å", "energy_meV_per_magnetic_atom": 0.6}, {"order": "the ground state's order (spins opposed in none of the Ti2–Ti3 pairs at 2.77 Å, half of the Ti1–Ti3 pairs at 2.79 Å and all of the Ti2–Ti3 pairs at 3.80 Å)", "energy_meV_per_magnetic_atom": 1.5}, {"order": "spins opposed in all of the Ti2–Ti3 pairs at 2.77 Å, none of the Ti1–Ti3 pairs at 2.79 Å and none of the Ti2–Ti3 pairs at 3.80 Å (0.3 to 0.7 μB on Ti)", "energy_meV_per_magnetic_atom": 62}]}, "ground_state": {"method": "r²SCAN", "program": "dft", "energy_above_hull_meV_per_atom": 64}, "notes_on_the_results": {"notes": ["By their coarse meshes of k-points, the list's energies can be several meV off.", "The magnetic order is undecided, since the lowest states are too close to rank with confidence. One of them has opposed spins and no net moment, and the values are for another. Spins are opposed in half of the Ti1–Ti3 pairs at 2.78 Å and in all of the Ti2–Ti3 pairs at 3.80 Å.", "This is the lowest state found from 29 collinear starts. The list's distances and energies, per Ti, are from rougher runs with fewer k-points, on the structure relaxed from parallel spins. With the two compared states relaxed and with the full k-points, this state lies 0.1 meV per Ti below parallel spins. The list leaves out further states, from +7.8 up.", "In its magnetic order, a distortion shifts atoms by up to 0.02 Å, which is averaged out in the structure that is given."]}}